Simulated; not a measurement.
{"formula": "Sr2P2S6", "space_group": "P2_1/c", "property": "Raman spectrum", "method": {"name": "harmonic modes at Γ, from force constants, Born charges and Raman tensors by perturbation theory in r²SCAN, with Placzek's formula for a powder's areas at 532 nm and 300 K, off resonance", "program": "The DFT code, with our own scripts for the modes, their symmetries and their areas", "known_error": "In our tests on 40 insulators, half of 110 measured Raman lines were met within 1.4%, and nine in ten within 7%; the line of largest area was the one that is measured strongest in 8 of 10 crystals (whose spectra we took from memory), and no efficiency was set against a measured one."}, "notes": ["Strongest means of largest area. Widths aren't calculated, and a narrow line may stand taller.", "Only a few kinds of bond are examined in naming a mode's motion, so it may also stretch others.", "The remaining notes are on the crystal's structure and ground state.", "The gap in r²SCAN is typically 20 to 30% too narrow, by our tests."], "values": {"lines_allowed_by_symmetry": 30, "strongest_line_cm-1": 384, "strongest_line_percent_of_area": 32, "strongest_line_efficiency_1e-9_per_cm_per_sr": 760, "total_efficiency_1e-9_per_cm_per_sr": 2400, "lines": [{"frequency_cm-1": 70, "symmetry": "Bg", "area_percent_of_strongest": 1, "kinetic_energy_and_motion": "Sr 64%, S 32%"}, {"frequency_cm-1": 71, "symmetry": "Ag", "area_percent_of_strongest": 3, "kinetic_energy_and_motion": "Sr 70%, S 29%"}, {"frequency_cm-1": 81, "symmetry": "Ag", "area_percent_of_strongest": 1, "kinetic_energy_and_motion": "Sr 77%, S 20%"}, {"frequency_cm-1": 89, "symmetry": "Ag", "area_percent_of_strongest": "<1", "kinetic_energy_and_motion": "Sr 94%"}, {"frequency_cm-1": 94, "symmetry": "Bg", "area_percent_of_strongest": 3, "kinetic_energy_and_motion": "Sr 64%, S 32%"}, {"frequency_cm-1": 105, "symmetry": "Ag", "area_percent_of_strongest": 14, "kinetic_energy_and_motion": "S 79%, Sr 17%; turns P₂S₆ groups"}, {"frequency_cm-1": 107, "symmetry": "Bg", "area_percent_of_strongest": 1, "kinetic_energy_and_motion": "S 55%, Sr 42%; turns P₂S₆ groups"}, {"frequency_cm-1": 123, "symmetry": "Bg", "area_percent_of_strongest": 3, "kinetic_energy_and_motion": "Sr 90%"}, {"frequency_cm-1": 135, "symmetry": "Ag", "area_percent_of_strongest": "<1", "kinetic_energy_and_motion": "S 84%; turns P₂S₆ groups"}, {"frequency_cm-1": 140, "symmetry": "Bg", "area_percent_of_strongest": 1, "kinetic_energy_and_motion": "S 63%, Sr 30%; turns P₂S₆ groups"}, {"frequency_cm-1": 143, "symmetry": "Bg", "area_percent_of_strongest": 3, "kinetic_energy_and_motion": "S 96%; turns P₂S₆ groups"}, {"frequency_cm-1": 149, "symmetry": "Ag", "area_percent_of_strongest": 4, "kinetic_energy_and_motion": "S 72%, Sr 22%; turns P₂S₆ groups"}, {"frequency_cm-1": 193, "symmetry": "Ag", "area_percent_of_strongest": 13, "kinetic_energy_and_motion": "S 91%; bends P₂S₆ groups"}, {"frequency_cm-1": 196, "symmetry": "Bg", "area_percent_of_strongest": 9, "kinetic_energy_and_motion": "S 90%; bends P₂S₆ groups"}, {"frequency_cm-1": 202, "symmetry": "Ag", "area_percent_of_strongest": 12, "kinetic_energy_and_motion": "S 92%; bends P₂S₆ groups"}, {"frequency_cm-1": 207, "symmetry": "Bg", "area_percent_of_strongest": 17, "kinetic_energy_and_motion": "S 93%; bends P₂S₆ groups"}, {"frequency_cm-1": 214, "symmetry": "Ag", "area_percent_of_strongest": 33, "kinetic_energy_and_motion": "S 93%; bends P₂S₆ groups"}, {"frequency_cm-1": 216, "symmetry": "Bg", "area_percent_of_strongest": 10, "kinetic_energy_and_motion": "S 93%; bends P₂S₆ groups"}, {"frequency_cm-1": 262, "symmetry": "Ag", "area_percent_of_strongest": 10, "kinetic_energy_and_motion": "S 80%, P 19%; bends P₂S₆ groups"}, {"frequency_cm-1": 262, "symmetry": "Bg", "area_percent_of_strongest": 6, "kinetic_energy_and_motion": "S 81%, P 19%; bends P₂S₆ groups"}, {"frequency_cm-1": 274, "symmetry": "Ag", "area_percent_of_strongest": 29, "kinetic_energy_and_motion": "S 83%, P 16%; bends P₂S₆ groups"}, {"frequency_cm-1": 278, "symmetry": "Bg", "area_percent_of_strongest": 7, "kinetic_energy_and_motion": "S 84%; bends P₂S₆ groups"}, {"frequency_cm-1": 382, "symmetry": "Bg", "area_percent_of_strongest": 4, "kinetic_energy_and_motion": "S 80%, P 20%; stretches P–P"}, {"frequency_cm-1": 384, "symmetry": "Ag", "area_percent_of_strongest": 100, "kinetic_energy_and_motion": "S 80%, P 20%; stretches P–P"}, {"frequency_cm-1": 556, "symmetry": "Bg", "area_percent_of_strongest": 4, "kinetic_energy_and_motion": "P 75%, S 25%; stretches P–S"}, {"frequency_cm-1": 556, "symmetry": "Ag", "area_percent_of_strongest": 14, "kinetic_energy_and_motion": "P 73%, S 27%; stretches P–S"}, {"frequency_cm-1": 573, "symmetry": "Ag", "area_percent_of_strongest": 4, "kinetic_energy_and_motion": "P 67%, S 33%; stretches P–S antisymmetrically"}, {"frequency_cm-1": 581, "symmetry": "Bg", "area_percent_of_strongest": 1, "kinetic_energy_and_motion": "P 66%, S 34%; stretches P–S antisymmetrically"}, {"frequency_cm-1": 594, "symmetry": "Ag", "area_percent_of_strongest": 2, "kinetic_energy_and_motion": "P 66%, S 34%; stretches P–S antisymmetrically"}, {"frequency_cm-1": 612, "symmetry": "Bg", "area_percent_of_strongest": 1, "kinetic_energy_and_motion": "P 66%, S 34%; stretches P–S antisymmetrically"}], "optical_modes_by_where_symmetry_allows_them": {"Raman": "15Ag + 15Bg", "infrared": "14Au + 13Bu"}, "mean_electronic_permittivity": 4.54}, "structure": {"cell": {"a": 6.717, "b": 7.632, "c": 11.436, "beta": 124.27}, "sites": [["Sr", "4e", 0.2092, 0.1132, 0.2493], ["P", "4e", 0.1285, 0.6071, 0.0655], ["S", "4e", 0.0894, 0.2025, 0.9415], ["S", "4e", 0.2794, 0.688, 0.9633], ["S", "4e", 0.3602, 0.5037, 0.2589]], "relaxed_in": "r²SCAN", "starting_structure": "a calculated one from the Materials Project"}, "ground_state": {"method": "r²SCAN", "program": "dft", "energy_above_hull_meV_per_atom": 0, "magnetic_order": "none"}, "notes_on_the_results": {"notes": ["In the vibration at 384 cm⁻¹, with the largest move of an atom taken as 0.1 Å, the first-order changes of length include +0.07 Å for P–S (2.02 to 2.03 Å long), +0.17 Å for P–P (2.23 Å long) and −0.05 to +0.01 Å for Sr–S (3.06 to 3.21 Å long, and changing most at 3.19).", "For the three strongest lines, the sites with at least 15% of the kinetic energy are: S2 (28%), S3 (27%), S1 (25%) and P (20%) in the Ag line at 384 cm⁻¹; S1 (38%), S3 (34%) and S2 (21%) in the Ag line at 214 cm⁻¹; S1 (36%), S3 (25%), S2 (22%) and P (16%) in the Ag line at 274 cm⁻¹. An element's sites are numbered in the structure's order.", "A separate calculation of its harmonic spectrum, by frozen waves, found no imaginary mode at its own wavevectors."]}, "run_times": {"this_property": ["r²SCAN DFPT Γ-point phonons, permittivity and Born charges with their ground state (20 atoms, 24 k-points, further k-points of its own for the field's response): 48 s on 16 vCPUs (AMD EPYC).", "r²SCAN DFPT Raman tensors and χ⁽²⁾ with their ground state (20 atoms, 12 k-points, 18-point k-mesh for the density and further k-points of its own for the field's response): 1.9 min on 16 vCPUs (AMD EPYC).", "Together these used 43 vCPU-minutes."]}}